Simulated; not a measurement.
{"material": "amorphous Pr₀.₆Al₀.₄O₁.₅ on GaN", "family": "amorphous insulators on GaN and silicon carbide", "design": {"channel": "GaN", "host": "Pr", "guest": "Al", "share": 0.4, "nitrogen": 0}, "what": "band alignment of amorphous Pr₀.₆Al₀.₄O₁.₅ on GaN(0001)", "method": "The line-up is the mean of 10 stacks in r²SCAN, and the insulator's edges are the median of 6 vibrating cells in dielectric-dependent PBE0. All were quenched with the learned potential PET-MAD. The channel's edges are HSE06's, with spin–orbit coupling. The code is our DFT code, but for the channel's lattice and spin–orbit shift and the permittivity, which are VASP's. The interfaces are abrupt, with no interlayer. A stack has a gap if r²SCAN gives it over 0.3 eV at its one k-point. The others are averaged in, and the barriers are unsound if they are the majority. The optical permittivity is from r²SCAN in VASP.", "check_against_measurements": {"summary": "Barriers for holes were compared with 18 photoemission values from three groups, mostly of simple oxides on GaN. A change of insulator within one group's values was 0.63 eV off, against 1.03 eV for predicting no change, but among the metal oxides alone it was hardly better than predicting no change. Barriers for electrons failed the same check (1.6 eV off, no better than no change), and oxynitrides, the interface's own dipole and the other properties are unchecked.", "properties": {"barrier for holes": {"bar": "missed, with an error in a change of 0.63 eV, where 0.5 was allowed and predicting no change gives 1.03", "least_change_taken_as_resolved": "0.65 eV"}}, "failed": {"barrier for electrons": "an error in a change of 1.63 eV, against a bar of 0.50 and 1.60 for predicting no change"}}, "known_limit": "Against 12 measured cases on GaN and SiC, ten of this method's conduction edges were within about 0.8 eV, as often high as low. MgO's was about 3 eV too low, and that of an oxide of Al and Ti 1.5 eV too high. So a change in the barrier for electrons between insulators was no better than predicting none. Where our DFT code holds a lanthanide's 4f shell in the core, it uses pslibrary's PAW files with an added f projector. That projector was set by agreement with VASP, so a repeat in VASP isn't wholly independent.", "caveats": ["The learned potential treated Pr as La. DFT has Pr with its 4f shell in the core, so the edges leave out any 4f levels.", "By our own rule, a cell is partly crystallised if its cations' strongest Bragg peak is over half a perfect crystal's. Glassy ones have 0.15 to 0.4 of it, and some lie between.", "The hybrid's gaps of these glasses can miss those of real films by about 2 eV either way. Silica's is 9.9 eV against a measured 8.9 (Afanas'ev and Stesmans, 2000), and MgO's barriers on GaN are 2.3 eV for holes and 0.1 for electrons, against a measured 1.2 and 2.8 (Supardan and colleagues, 2019)."], "percent_of_stacks_with_a_gap": 100.0, "channel_gap_ev": 3.154, "values": {"electron_barrier_ev": 1.959, "hole_barrier_ev": 0.639, "insulator_gap_ev": 5.752, "density_g_cm3": 5.242, "optical_permittivity": 3.567}, "standard_errors_of_sampling": {"electron_barrier_ev": 0.139, "hole_barrier_ev": 0.105, "insulator_gap_ev": 0.101, "density_g_cm3": 0.074, "optical_permittivity": 0.044}, "partly_crystallised_but_counted_with_the_rest": {"stacks": "0 of 10", "cells_of_the_glass": "0 of 6"}, "definitions": "The barrier for holes is the channel's valence edge less the insulator's, and that for electrons is the insulator's conduction edge less the channel's. By our own rule, the glass's valence edge passes over one filled level for every 20 anions, which in oxides usually puts it 0.2 to 0.7 eV under the highest, and with nitrogen can put it further. Its conduction edge passes over up to as many empty levels that are spread over fewer than ten atoms.", "run_times": ["r²SCAN and HSE06 on the channel's crystal in our DFT code (4 atoms): 11 s on 16 vCPUs (Intel Xeon).", "melt, quench and vibrations of the glass with PET-MAD, 6 runs (100 atoms): 1,958 to 5,308 s each on 4 vCPUs (AMD EPYC).", "r²SCAN relaxation of the glass in our DFT code, 6 runs (100 atoms): 185 to 759 s each on 16 vCPUs (AMD EPYC, Intel Xeon).", "levels of the glass in our DFT code, once with HSE06 and twice with dielectric-dependent PBE0, 6 runs (100 atoms): 222 to 476 s each on 16 vCPUs (AMD EPYC, Intel Xeon).", "melt and quench of the insulator on the channel with PET-MAD, 10 runs (282 atoms): 1,151 to 1,733 s each on 16 vCPUs (AMD EPYC).", "r²SCAN relaxation of the stack in our DFT code, 10 runs (372 atoms): 466 to 1,408 s each on 16 vCPUs (AMD EPYC, Intel Xeon)."]}